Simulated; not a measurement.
{"material": "amorphous SiO₂/largely crystalline HfO₂ with an oxide layer of 75% B and 25% La", "family": "dipole layers between amorphous silica and largely crystalline hafnia", "design": {"dopant": "B", "codopant": "La", "share": 25}, "added_cations_1e14_per_cm2": {"B": 5.44, "La": 1.81}, "method": "Learned potentials made this structure. NEP89 quenched the two films, and PET-MAD relaxed them, and then, with every mass set to 25 u, melted the middle of the stack at 5000 K, held it at 3200 K for 4.5 ps, cooled it to 1400 K in 9 ps and then to 100 K, and relaxed it. r²SCAN at 500 eV (PAW, Γ point, dipole correction) then relaxed it for up to 12 steps, towards 0.12 eV/Å. Atoms tagged 0 stayed where the potentials put them, and those tagged 2 moved as one body. The undoped stacks' and crystalline oxides' values were calculated beforehand in the DFT code, with the same PAW files. A threshold shift is the vacuum step of a blank, which is the same stack with a layer of HfO₂, less this stack's.", "check_against_measurements": "This method missed its check: for six elements, differences between mean shifts were 0.32 V off, where 0.25 was allowed and predicting no change gives 0.44. That supports a large change's direction, and not its size. The other quantities are unchecked.", "limits": "There is no silicon channel, gate metal or fixed charge, and the layer was put at the interface by hand. The potentials have no explicit long-range electrostatics. PET-MAD's energies favour large dipoles more than r²SCAN's do, so it probably exaggerates differences between layers. The slab's free faces can set its gap. The melt's height is fixed by an assumed volume for each oxide, which the added thickness mostly repeats.", "note": "This is one small glass. Its step scatters from glass to glass by 0.6 to 1.2 V, depending on the layer, so only the mean of many is a prediction. A state's shares are as the DFT code divides it among the atoms, and another division would give other shares.", "zero_of_the_shifts": "The blank only adds HfO₂ to HfO₂, which should shift nothing, yet its vacuum step lies 0.26 ± 0.05 V from that of the stack with no layer, for an unknown cause. So the zero of these shifts is unsure by about that much, and those from the blank were mostly more negative than the measured ones.", "threshold_shift_of_all_cells_V": {"mean": -0.348, "standard_error": 0.078, "cells": 126, "mean_from_the_stack_with_no_layer": -0.085}, "r2SCAN": {"vacuum_step_hafnia_less_silica_eV": -0.322, "slab_gap_eV": 4.326, "highest_filled_state_shares": {"O": 0.95, "Si": 0.0, "Hf": 0.05, "B": 0.0, "La": 0.0}, "lowest_empty_state_shares": {"O": 0.6, "Si": 0.4, "Hf": 0.0, "B": 0.0, "La": 0.0}, "threshold_shift_V": -0.944, "largest_force_left_eV_per_angstrom": 0.094, "dopants": {"B": {"effective_coordination_number": 3.28, "oxygen_bond_angstrom": 1.401, "share_of_its_oxygens_on_Si": 0.12, "share_of_its_oxygens_on_Hf": 0.69}, "La": {"effective_coordination_number": 5.11, "oxygen_bond_angstrom": 2.422, "share_of_its_oxygens_on_Si": 0.55, "share_of_its_oxygens_on_Hf": 0.36}}, "Si_O_Si_bridges": 44, "oxygens_on_one_Si": 7, "O_O_bonds": 0}, "structure_from_the_learned_potentials": {"cell_angstrom": [10.5, 10.5, 29.0], "elements": "O O Si O O O O O O Si Si O Si Si Si O O O Si O O O Si O O O Si Si O O Si O O O Si O Si O O Si O O O O O Si O Si O Si Si O O Si Si Si O O O O O Si O O O O Si Si O O O O Hf O O Hf Hf O O Hf O O O Hf O O O O O O O O O Hf O O O Hf Hf O O Hf O Hf O O Hf O Hf O Hf O O O Hf O Hf Hf O O O O O Hf Hf O Hf Hf Hf Hf O O O O O O Hf O O O O Hf O O O O B B O B O B O B O O O O B O La O La O", "tags": "01111011100000101111101111100001011011100010001001100011011011101101010121122121111122211211222211222111122221212111122222112112111111221122222211111111111111111111", "positions_angstrom": [[4.499, 5.243, 8.184], [1.99, 2.723, 9.94], [4.506, 7.069, 12.05], [8.115, 8.118, 13.427], [3.423, 2.648, 12.41], [5.368, 9.921, 8.014], [5.876, 7.17, 12.865], [10.104, 0.436, 10.019], [8.019, 6.518, 11.268], [0.792, 3.009, 8.835], [7.914, 2.068, 6.56], [8.447, 5.785, 8.694], [2.76, 0.124, 5.82], [0.438, 2.083, 6.05], [8.907, 6.719, 9.928], [2.792, 8.955, 5.407], [2.522, 6.376, 9.707], [10.444, 6.234, 10.071], [1.275, 6.963, 10.508], [9.131, 8.356, 9.695], [2.133, 0.067, 12.059], [0.823, 3.657, 5.665], [2.713, 9.476, 11.137], [6.006, 1.058, 10.022], [9.758, 9.433, 12.051], [8.194, 1.919, 11.202], [1.964, 5.778, 12.961], [3.788, 9.513, 8.208], [1.086, 4.467, 8.116], [6.609, 2.054, 5.555], [2.963, 7.455, 6.237], [3.584, 6.066, 12.96], [4.731, 3.863, 5.93], [5.945, 1.97, 12.507], [3.986, 5.634, 9.648], [4.02, 1.155, 5.402], [4.785, 2.64, 13.414], [7.211, 7.102, 17.277], [3.48, 9.754, 9.766], [8.201, 5.135, 7.237], [9.337, 1.757, 5.807], [6.716, 5.608, 6.668], [0.119, 1.995, 12.242], [8.079, 3.522, 7.264], [2.84, 0.066, 7.439], [6.01, 0.874, 8.43], [4.926, 6.611, 10.534], [5.057, 2.26, 6.088], [9.622, 5.495, 6.466], [9.781, 1.85, 10.906], [6.809, 1.162, 11.426], [3.342, 8.028, 7.715], [1.396, 0.926, 5.36], [5.08, 5.308, 6.655], [2.723, 3.472, 11.185], [7.488, 6.759, 12.81], [7.493, 1.018, 7.751], [5.135, 3.948, 14.224], [1.192, 5.827, 14.323], [1.676, 6.366, 6.254], [3.936, 4.27, 10.49], [8.36, 9.584, 12.862], [9.971, 2.996, 9.749], [4.261, 6.503, 5.857], [1.187, 8.684, 10.333], [9.019, 6.84, 18.694], [0.707, 5.04, 6.604], [10.102, 9.414, 10.485], [0.707, 1.94, 7.632], [1.35, 7.002, 12.094], [5.08, 1.998, 7.701], [7.151, 10.138, 11.927], [9.083, 4.483, 22.101], [3.664, 7.69, 18.726], [1.07, 7.384, 18.84], [3.832, 1.896, 23.207], [7.332, 1.897, 23.209], [10.48, 1.857, 17.417], [5.581, 5.846, 23.582], [0.082, 5.042, 15.775], [3.912, 10.068, 18.053], [8.272, 0.872, 16.263], [9.004, 10.016, 20.006], [5.484, 8.593, 18.229], [0.328, 8.62, 21.825], [9.084, 3.041, 23.631], [3.831, 8.619, 21.822], [2.2, 4.949, 19.92], [8.764, 1.94, 19.193], [3.835, 5.897, 21.623], [9.444, 6.631, 16.367], [6.803, 10.202, 17.722], [7.326, 8.618, 21.824], [9.076, 9.732, 22.108], [7.329, 5.899, 21.623], [9.077, 0.597, 23.581], [4.923, 8.021, 16.233], [0.332, 5.721, 19.435], [5.579, 9.736, 22.111], [7.336, 3.369, 21.815], [2.08, 3.039, 23.625], [0.075, 0.777, 19.449], [5.598, 4.58, 19.983], [5.479, 3.355, 18.3], [9.091, 4.741, 20.053], [0.332, 5.9, 21.622], [5.584, 4.485, 22.1], [5.58, 0.6, 23.588], [0.328, 7.142, 23.211], [5.671, 9.767, 19.999], [3.83, 7.143, 23.211], [0.539, 4.551, 17.734], [9.076, 8.287, 23.636], [3.771, 2.406, 17.884], [8.567, 2.786, 17.279], [1.502, 3.482, 15.506], [7.408, 5.794, 19.423], [0.33, 1.896, 23.205], [2.079, 5.844, 23.578], [3.834, 3.368, 21.813], [2.08, 0.597, 23.578], [0.328, 0.648, 21.622], [6.62, 2.043, 17.165], [7.241, 0.588, 19.571], [7.326, 7.143, 23.212], [0.415, 10.108, 17.754], [1.868, 2.85, 17.353], [2.079, 9.731, 22.106], [3.993, 5.923, 19.465], [2.086, 8.854, 18.103], [2.015, 10.002, 19.941], [5.551, 1.858, 19.678], [1.78, 1.958, 19.34], [10.398, 0.327, 15.443], [3.837, 0.648, 21.624], [2.079, 8.286, 23.634], [3.625, 0.932, 19.462], [7.327, 4.353, 17.928], [7.327, 0.649, 21.625], [0.332, 3.369, 21.811], [5.577, 8.29, 23.64], [2.083, 4.483, 22.1], [9.08, 5.846, 23.58], [5.582, 3.043, 23.626], [5.982, 0.321, 15.542], [7.624, 5.618, 13.885], [9.056, 0.391, 15.252], [4.741, 0.338, 15.018], [4.474, 5.038, 17.687], [3.783, 8.678, 15.797], [5.864, 7.085, 19.556], [0.569, 0.632, 16.725], [9.108, 3.773, 15.685], [6.799, 0.664, 16.623], [8.504, 0.123, 14.063], [3.648, 8.424, 11.919], [1.906, 0.997, 16.43], [1.724, 4.471, 11.999], [8.591, 6.942, 17.362], [3.904, 9.765, 14.928], [5.947, 5.789, 15.43], [2.543, 8.354, 16.213], [1.615, 1.415, 13.894], [4.205, 1.475, 14.428]]}, "structure_after_r2SCAN": {"cell_angstrom": [10.5, 10.5, 29.0], "elements": "O O Si O O O O O O Si Si O Si Si Si O O O Si O O O Si O O O Si Si O O Si O O O Si O Si O O Si O O O O O Si O Si O Si Si O O Si Si Si O O O O O Si O O O O Si Si O O O O Hf O O Hf Hf O O Hf O O O Hf O O O O O O O O O Hf O O O Hf Hf O O Hf O Hf O O Hf O Hf O Hf O O O Hf O Hf Hf O O O O O Hf Hf O Hf Hf Hf Hf O O O O O O Hf O O O O Hf O O O O B B O B O B O B O O O O B O La O La O", "tags": "01111011100000101111101111100001011011100010001001100011011011101101010121122121111122211211222211222111122221212111122222112112111111221122222211111111111111111111", "positions_angstrom": [[4.499, 5.243, 8.184], [2.01, 2.606, 9.86], [4.52, 6.867, 12.109], [8.173, 7.884, 13.439], [3.493, 2.199, 12.242], [5.368, 9.921, 8.014], [5.887, 7.072, 12.896], [10.25, 0.267, 10.004], [7.983, 6.464, 11.239], [0.792, 3.009, 8.835], [7.914, 2.068, 6.56], [8.447, 5.785, 8.694], [2.76, 0.124, 5.82], [0.438, 2.083, 6.05], [8.937, 6.636, 9.953], [2.792, 8.955, 5.407], [2.548, 6.129, 9.802], [10.43, 6.05, 10.192], [1.303, 6.705, 10.62], [9.238, 8.231, 9.615], [2.049, -0.227, 12.015], [0.823, 3.657, 5.665], [2.716, 9.246, 11.09], [6.019, 0.995, 10.016], [9.82, 9.152, 11.996], [8.277, 1.633, 11.169], [2.025, 5.463, 13.036], [3.788, 9.513, 8.208], [1.086, 4.467, 8.116], [6.609, 2.054, 5.555], [2.963, 7.455, 6.237], [3.639, 5.87, 13.084], [4.731, 3.863, 5.93], [6.055, 1.554, 12.546], [4.026, 5.417, 9.698], [4.02, 1.155, 5.402], [4.754, 2.072, 13.336], [7.075, 6.418, 17.084], [3.483, 9.694, 9.769], [8.201, 5.135, 7.237], [9.337, 1.757, 5.807], [6.716, 5.608, 6.668], [0.202, 1.841, 12.204], [8.079, 3.522, 7.264], [2.84, 0.066, 7.439], [6.01, 0.874, 8.43], [4.964, 6.338, 10.63], [5.057, 2.26, 6.088], [9.622, 5.495, 6.466], [9.863, 1.679, 10.879], [6.894, 0.876, 11.372], [3.342, 8.028, 7.715], [1.396, 0.926, 5.36], [5.08, 5.308, 6.655], [2.829, 3.19, 11.135], [7.464, 6.572, 12.8], [7.493, 1.018, 7.751], [4.979, 3.352, 14.226], [1.203, 5.255, 14.353], [1.676, 6.366, 6.254], [4.046, 3.984, 10.422], [8.384, 9.304, 12.738], [9.986, 2.887, 9.763], [4.261, 6.503, 5.857], [1.261, 8.416, 10.348], [8.829, 5.983, 18.568], [0.707, 5.04, 6.604], [10.212, 9.24, 10.45], [0.707, 1.94, 7.632], [1.387, 6.716, 12.21], [5.08, 1.998, 7.701], [7.227, 9.8, 11.703], [8.941, 3.519, 21.912], [3.532, 6.791, 18.474], [0.909, 6.497, 18.6], [3.69, 0.932, 23.017], [7.19, 0.933, 23.019], [10.379, 1.064, 17.308], [5.438, 4.881, 23.392], [-0.032, 4.27, 15.627], [3.771, 9.213, 17.885], [8.214, 0.029, 16.182], [8.88, 9.103, 19.809], [5.357, 7.729, 18.045], [0.186, 7.656, 21.636], [8.942, 2.077, 23.441], [3.689, 7.655, 21.633], [2.039, 4.024, 19.668], [8.609, 1.046, 19.016], [3.693, 4.933, 21.434], [9.282, 5.791, 16.245], [6.623, 9.394, 17.515], [7.184, 7.654, 21.634], [8.934, 8.768, 21.919], [7.187, 4.935, 21.434], [8.935, -0.367, 23.392], [4.774, 7.316, 16.018], [0.164, 4.866, 19.277], [5.437, 8.771, 21.922], [7.194, 2.405, 21.626], [1.938, 2.074, 23.435], [-0.07, -0.12, 19.27], [5.455, 3.667, 19.797], [5.356, 2.478, 18.101], [8.944, 3.815, 19.866], [0.19, 4.935, 21.432], [5.442, 3.521, 21.91], [5.438, -0.364, 23.398], [0.186, 6.178, 23.022], [5.558, 8.84, 19.81], [3.688, 6.179, 23.022], [0.24, 3.699, 17.598], [8.933, 7.323, 23.446], [3.622, 1.568, 17.811], [8.477, 2.013, 17.136], [1.498, 2.841, 15.488], [7.261, 4.889, 19.302], [0.188, 0.932, 23.016], [1.937, 4.879, 23.388], [3.692, 2.403, 21.624], [1.938, -0.368, 23.389], [0.185, -0.316, 21.433], [6.519, 1.252, 16.936], [7.114, -0.308, 19.384], [7.184, 6.179, 23.023], [0.343, 9.304, 17.536], [1.734, 2.103, 17.345], [1.937, 8.766, 21.917], [3.854, 5.038, 19.263], [1.953, 7.98, 17.913], [1.879, 9.071, 19.754], [5.448, 0.957, 19.473], [1.638, 1.061, 19.248], [10.34, -0.326, 15.264], [3.695, -0.316, 21.435], [1.937, 7.322, 23.445], [3.496, 0.045, 19.303], [7.195, 3.55, 17.733], [7.185, -0.315, 21.436], [0.19, 2.404, 21.622], [5.435, 7.326, 23.451], [1.941, 3.518, 21.91], [8.938, 4.881, 23.39], [5.44, 2.079, 23.437], [5.937, -0.442, 15.294], [7.534, 5.299, 13.719], [9.007, -0.154, 15.092], [4.681, -0.36, 14.808], [4.322, 4.16, 17.509], [3.646, 8.009, 15.596], [5.709, 6.172, 19.352], [0.497, -0.117, 16.57], [9.078, 2.89, 15.476], [6.709, -0.139, 16.428], [8.488, -0.052, 13.848], [3.65, 8.187, 11.841], [1.826, 0.313, 16.32], [1.912, 4.216, 11.989], [8.43, 6.145, 17.229], [3.783, 9.116, 14.755], [5.815, 5.21, 15.268], [2.406, 7.653, 15.983], [1.552, 0.976, 13.889], [4.178, 0.813, 14.229]]}, "run_times": ["melt and quench of 2 cells with the learned potential PET-MAD, 64 runs (164 atoms): 2,804 to 8,060 s each on 4 vCPUs (AMD EPYC, Intel Xeon).", "r²SCAN relaxation, 128 runs (164 atoms): 140 to 1,223 s each on 16 vCPUs (AMD EPYC, Intel Xeon).", "HSE06 single point, 4 runs (164 atoms): 433 to 554 s each on 16 vCPUs (AMD EPYC)."]}